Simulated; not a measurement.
{"title": "The resistivity that dilute Te adds to Ru", "method": "Plane-wave PAW DFT in our DFT code, at 570 eV with a Fermi–Dirac smearing of 0.1 eV. In a small cell of 72 sites, r²SCAN relaxed each defect from one or more shaken starts with no symmetry, and the lowest end was searched for lower electronic and magnetic states in each functional but LAK, which is run without spin, and only where r²SCAN finds no moment. A moment that gains under 0.01 eV is dropped. That form, and up to two within 0.2 eV of it, were then relaxed with their symmetry held in a large cell of 216 sites at the crystal's own lattice, which chose between them. The resistivity is that of a lone defect in the infinite metal, to all orders in the large cell's self-consistent potential (on 4×4×4 k-points), and is averaged over its equivalent sites and orientations. One at.% is one defect for each 100 of the crystal's atoms. PBEsol, RPBE and LAK take the same structure, scaled to their own volume of the crystal. It's the cold, dilute limit, with no phonons, clusters or Kondo effect, and with no spin–orbit coupling unless that is named.", "our tests": "In our r²SCAN tests on about ten symmetric defects in six good metals, a denser mesh or a smearing of 0.04 eV changed the resistivity by at most 2%, and a cell of half the size by at most 4% (or 5% for one very weak scatterer). On 28 impurities' places, about twice as many fresh starts of the same kinds found nothing lower by more than about 0.01 eV, but other kinds of start often did. The functionals' spread is no bound on the error. Where H, B, C, N, O, F, P, S, Cl or Ar stands for a host atom, it was also searched from farther off that site. That found a lower form or pair at about one site in five, as their records say. Other guests had that search only in a few roomy hosts. About 600 of the searched sites also had a wider search in VASP, which led to a still lower form or pair at about 4% of them, so some of the rest probably have one too.", "lab check": "This method passed its lab check on elemental metals. The main method differed from the measured residual resistivities of 67 solutes and vacancies, in 12 elemental metals, by 30% on average, where our limit for passing is 35%. The 6 vacancies were off by a factor of 1.6 on average (5 too high), and the 12 solutes in cobalt by a factor of 1.6 on average (11 too low). The worst was a magnetic solute, too low by a factor of 4.9 in r²SCAN, but within a quarter in three other functionals. The main method differed from 6 less certain values, among them Ru's only two, by a factor of 2.3 on average. We found no measurement for Rh, Ir or a compound.", "host": {"formula": "Ru", "structure": "hcp", "space group": "P6_3/mmc (194)", "a, b and c in r²SCAN, Å": [2.705, 2.705, 4.264]}, "defects": [{"defect": "Te on the Ru site", "the added resistivity in the dilute limit, in µΩ·cm per at.%, as a mean over directions": {"r²SCAN": 8.81, "PBEsol": 8.84, "RPBE": 8.94, "LAK": 8.98}, "the methods' range, as % of their mean": 2, "that resistivity along each axis, in r²SCAN": {"a": 9.38, "c": 7.69}, "that resistivity from the small cell, in r²SCAN": {"relaxed": 8.77, "with the host's atoms left on their sites": 8.05}, "the relaxed defect, in r²SCAN": {"nearest atoms' distances from it, Å (and those of their sites in the perfect crystal)": ["6 Ru at 2.71 (2.64)", "6 Ru at 2.77 (2.70)"], "largest move of a host atom, Å": 0.07, "swelling of the crystal at a fixed number of sites, Å³, from the stress": 6.6, "Bader charge, e": 0.16}, "search": {"starts": 1}}], "series": ["The resistivity of Te in place of an atom in conductors for wiring", "The resistivity of foreign atoms on the Ru site of Ru"], "structures, in r²SCAN": {"crystal": {"primitive vectors, Å": [[2.7045, 0.0, 0.0], [-1.3523, 2.3422, 0.0], [0.0, 0.0, 4.2635]], "atoms, Å": ["Ru 0 1.5615 1.0659", "Ru 1.3523 0.7807 3.1976"], "supercell, in primitive vectors": [[3, -3, 0], [-3, -6, 0], [0, 0, -4]]}, "Te on the Ru site": {"place in the crystal, Å": [0.0, 1.561, 1.066], "nearest atoms, from there": ["Te 0 0 0", "Ru 0 1.596 -2.191", "Ru 0 1.596 2.191", "Ru 1.383 -0.798 -2.191", "Ru 1.383 -0.798 2.191", "Ru -1.383 -0.798 -2.191", "Ru -1.383 -0.798 2.191", "Ru 2.769 0.013 0", "Ru 1.396 2.392 0", "Ru -1.396 2.392 0", "Ru 1.373 -2.405 0", "Ru -1.373 -2.405 0", "Ru -2.769 0.013 0", "Ru 2.708 1.563 -2.143", "Ru 2.708 1.563 2.143", "Ru 0 -3.127 -2.143", "Ru 0 -3.127 2.143", "Ru -2.708 1.563 -2.143", "Ru -2.708 1.563 2.143", "Ru 0 0 4.265", "Ru 0 0 -4.265"]}}, "run_times": ["r²SCAN relaxation of the perfect crystal in our DFT code (2 atoms): 9 s on 8 vCPUs (AMD EPYC).", "r²SCAN relaxations from several starts, without symmetry, in our DFT code (72 atoms): 1,100 s on 16 vCPUs (Intel Xeon).", "r²SCAN search for lower electronic states in our DFT code (72 atoms): 5,138 s on 16 vCPUs (Intel Xeon).", "PBEsol stresses of the perfect crystal, for its volume, in our DFT code (2 atoms): 14 s on 8 vCPUs (AMD EPYC).", "PBEsol search for lower electronic states in our DFT code (72 atoms): 346 s on 16 vCPUs (Intel Xeon).", "RPBE stresses of the perfect crystal, for its volume, in our DFT code (2 atoms): 15 s on 8 vCPUs (AMD EPYC).", "RPBE search for lower electronic states in our DFT code (72 atoms): 619 s on 16 vCPUs (Intel Xeon Platinum 8259CL).", "r²SCAN relaxation in our DFT code (216 atoms): 525 s on 16 vCPUs (Intel Xeon 6975P-C).", "r²SCAN residual resistivity in our DFT code, 3 runs (72 to 216 atoms): 122 to 1,224 s each on 16 vCPUs (AMD EPYC, Intel Xeon 6975P-C).", "PBEsol residual resistivity in our DFT code, in which at least one calculation stopped for want of memory: 1,002 s on 16 vCPUs (Intel Xeon).", "PBEsol residual resistivity in our DFT code (216 atoms): 32 s on one H100.", "RPBE residual resistivity in our DFT code, in which at least one calculation stopped for want of memory: 897 s on 16 vCPUs (Intel Xeon Platinum 8488C).", "RPBE residual resistivity in our DFT code (216 atoms): 33 s on one H100.", "LAK stresses of the perfect crystal, for its volume, in our DFT code (2 atoms): 19 s on 8 vCPUs (AMD EPYC).", "LAK residual resistivity in our DFT code, in which at least one calculation stopped for want of memory: 261 s on 16 vCPUs (AMD EPYC 9R45).", "LAK residual resistivity in our DFT code (216 atoms): 39 s on one H100.", "r²SCAN single point on the perfect supercell in our DFT code, 2 runs (72 to 216 atoms): 18 to 61 s each on 16 vCPUs (AMD EPYC).", "PBEsol single point on the perfect supercell in our DFT code (216 atoms): 57 s on 16 vCPUs (AMD EPYC).", "RPBE single point on the perfect supercell in our DFT code (216 atoms): 56 s on 16 vCPUs (AMD EPYC).", "r²SCAN stresses of the perfect crystal, for its volume, in our DFT code (2 atoms): 17 s on 8 vCPUs (AMD EPYC)."]}